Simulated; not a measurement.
{"formula": "TiAu2", "space_group": "I4/mmm", "property": "vacancy", "of": {"defect": "Au vacancy", "charge": 0}, "method": {"name": "r²SCAN supercell, relaxed in a fixed cell", "program": "dft", "known_error": "In 25 pure metals the vacancy's energy was 0.3 eV from the measured one on average and up to 1.1 eV off; no alloy or metallic compound was checked, and of magnetic compounds only two oxides, whose O vacancies were 0.3 and 0.9 eV too high."}, "notes": ["It is in an antiferromagnetic supercell of 48 atoms that repeats every 9.7 Å.", "In the compound the chemical potential of Au is at most its element's, and wherever it is lower, the vacancy costs less by as much.", "The values leave out spin–orbit coupling.", "The remaining notes are on the crystal's structure and ground state.", "r²SCAN can give a metal moments that are too large, or that the real one lacks, and can choose the wrong order."], "values": {"formation_energy_with_its_atom_put_in_its_element_eV": 1.5, "the_same_with_no_atom_moved_eV": 1.77, "element_as": "fcc Au (space group Fm-3m)", "change_of_net_moment_muB": 0.2}, "structure": {"cell": {"a": 3.434, "c": 8.586}, "sites": [["Ti", "2a", 0, 0, 0], ["Au", "4e", 0, 0, 0.3356]], "relaxed_in": "r²SCAN", "starting_structure": "a calculated one from the Materials Project"}, "ground_state": {"method": "r²SCAN", "program": "dft", "energy_above_hull_meV_per_atom": 5, "magnetic_order": "antiferromagnetic"}, "notes_on_the_results": {"notes": ["Relaxing moves the nearest atoms: 5 Ti by 0.04 Å inwards on average; 5 Au by 0.13 Å inwards on average.", "A learned potential (PET-OMat) gave DFT its first guess, and found no other low minimum by pushing the atoms around this vacancy.", "The remaining notes are on the crystal's structure and ground state.", "The crystal lies 5 meV per atom above another structure of this formula, one from our own calculations in space group Cmcm."]}, "run_times": {"this_property": ["The learned potential PET-OMat, relaxations of a supercell with a vacancy (47 atoms, 1 defect position): 21 s on 16 vCPUs (Intel Xeon).", "r²SCAN relaxation in a fixed cell, 2 runs (3×3×3 k-mesh, spin-polarised): 74 s (48 atoms, 4 steps) and 76 s (47 atoms, 5 steps) on 16 vCPUs (AMD EPYC).", "r²SCAN single point, 2 runs (6 atoms, spin-polarised): 7 s (216 k-points) and 19 s (1,600 k-points) on 4 vCPUs (AMD EPYC).", "r²SCAN single point, 2 runs (47 atoms, spin-polarised): 49 s (3×3×3 k-mesh) and 3.8 min (200 k-points) on 16 vCPUs (AMD EPYC).", "Together these used 2.0 vCPU-hours.", "Its runs, timed or not, include those on the perfect crystal, but not any shared ones behind its element's energy."]}}